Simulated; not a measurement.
{"film": "amorphous In–La oxide (In:La = 5:1)", "defect": "an oxygen vacancy", "series": "Oxygen vacancies in amorphous In–La oxide (In:La = 5:1), from site to site", "method": "Plane-wave PAW DFT in our DFT code, at the one k-point (¼, ¼, ¼) and at the film's own fixed lattice. r²SCAN found the structures, with the middle of a smooth cutoff at 330 eV in the searches and then at 540 eV. HSE06, DD-PBE0 and HISS are single points at those structures, at 510 eV. DD-PBE0 has 1/ε∞ = 0.245 of exact exchange, by the film's calculated ε∞, and HISS is a double range-separated hybrid. An even number of electrons was relaxed without spin, and then tested for a lower magnetic state in r²SCAN, but in the hybrids only at saddles with a narrow gap. \"HSE06, relaxed\" is no single point, but has each structure converged again in HSE06. At each charge DFT relaxed starting structures about the site, and for a full shell that stayed there a learned potential proposed more. The lowest form at the site was taken, which needn't be the lowest in the cell. Where hops were searched, it then settled, step by step, into any lower minimum that it reaches with its electrons kept, either over less than 0.2 eV or, if that minimum is no hop away, by a way no higher than its lowest hop. Values are for the settled form unless they say otherwise. A vacancy lies at that O site of the perfect film which is left over when all O are matched to those by the least movement, so it can move while trapped electrons stay on some of the same metals. An ionised one often settles at another site, and its main level then includes that move. Annealing, which wasn't done, would let an ionised one find lower sites and the glass close up further about it, and so raise its levels. Where no other start held two electrons, some moved metals or an O by 1 to 3 Å to make room for them, and how fast such a form arises is unknown. A formation energy has the Fermi level at the conduction edge, counts O from ½O₂ and H from ½H₂ at rest, and has Kumagai and Oba's correction for a charge's images. A level (q/q′) is the Fermi level at which those charges tie. Levels are counted from the same method's conduction edge in the perfect cell, with its atoms at rest, so a negative one is in the gap and a positive one in the band. That edge is at Γ, from a 2×2×2 mesh. Electrons that spread over more than a quarter of the atoms are the band's, and give no value. Atoms' shares and charges, lengths and harmonic wavenumbers are r²SCAN's. A free energy adds the ideal gas and three modes for each atom that comes or goes, and no other change in the film's vibrations or edges. To see whether the glass itself had relaxed, each full shell's form was undone, with any missing O put back in the best of up to 25 holes. A form one hop away wasn't, and may include such a gain. It's the end of one of the lowest few hops, and others may end lower. A metal counts as bonded to O and to H within 2.65 and 2.45 Å for In and 3.2 and 2.9 Å for La. A bond to O is broken or made if it passes that by 0.15 Å on both sides. Coordinates are in Å from the O, the vacant site, the H or the middle of two H.", "film's_making": "The film is modelled by 6 cubic and periodic cells of 150 atoms, with no surface and no hydrogen of their own. They're fully oxidised (In at +3, La at +3), so no cation dopes them, and they have no carriers. A learned potential cooled each from a melt, at 30 K/ps from 1,900 to 700 K, at no pressure. Its cations began mixed at random, and cells so small can't show whether they would separate. r²SCAN relaxed the cells to zero pressure, though a cube keeps a shear stress, mostly of 1 to 2 GPa, and aged them: it put a vacancy (neutral, and +2) or a proton at each O, or a hydride beside each metal atom, relaxed, undid that and relaxed again, and kept forms that were over 0.04 eV lower with no O–O or metal–metal bond. A wider search can still find lower ones. A sputtered or ALD film isn't made so, and its structure may differ.", "known_errors": "A random sample of defects was repeated, across some tens of amorphous oxides of In or Sn with various other cations. At the same structures, 34 r²SCAN levels differed in VASP by 0.03 eV, and 70 formation energies by 0.05 (root mean squares; 2 and 4% of the gap). From each method's conduction edge, 136 levels lay on average 0.53 eV higher in r²SCAN than in the RPA with G₀W₀'s edge, and 0.38 higher in HSE06 (20 and 14% of G₀W₀'s gap). DD-PBE0's and HISS's differed from the RPA's by 2 and 4% of it (root mean squares), though their gaps are 19 and 23% wider. None of those was a one-electron level, or that of a hydroxyl's own search. The following tests are of the same methods in amorphous In–Ga–Zn oxides, and not in this film. At 34 sites r²SCAN's search was repeated with twice the effort and another seed. Of their 60 forms, 49 kept their energy within 0.05 eV. Seven came out lower, by up to 0.4 eV (about 30% of r²SCAN's gap), and four higher, by up to 0.75. Forms in five compositions were relaxed again in cells eight times as large, in r²SCAN at the lower cutoff and with no new search. Some bare vacancies then gave their electrons to the band, and fell by 0.4 to 1.5 eV (30% of r²SCAN's gap or more), so the small cell can hold forms that a film wouldn't. They were all three neutral ones whose filled level lay within 0.3 eV of the conduction edge, three of 13 from there to 0.7, and seven of nine at +1 within 0.6, but none of 13 deeper forms. With electrons kept at the defect, 39 levels moved by 0.05 eV (root mean square; 4% of that gap), and 81 formation energies by 0.06, but 20 others, in which more than five atoms move over 0.5 Å, by 0.18 (15%). Where the ionised vacancy barely stays at its site, how far it settles depends on the search. ", "lab_check": "Nothing that this method gives for defects in this film has been checked against measurements. Against six measured amorphous oxides with Sn or Mg, HSE06's gaps were on average 31% too narrow, and HISS's and DD-PBE0's 12 and 15% off (root mean squares). What follows is of the same method in oxides of In, Ga and Zn alone. We found no measured thermodynamic level or formation energy of this defect in an amorphous film, so those and their trends with composition are unchecked. In crystalline ZnO, each method makes the vacancy deep, with no stable +1 charge, as is observed. Its filled level's depth there was 32% (1.0 eV) less than its absorption peak's energy in HSE06, which misses our bar of 0.8 eV, and 9 to 11% less in DD-PBE0 and HISS. With no bar set, 53 neutral vacancies' filled levels in amorphous InGaZnO₄ were compared with the mean optical depths of states in two sorts of transistor, which were put down to vacancies only by comparison with DFT. On average HSE06's were 17 and 31% too shallow, DD-PBE0's 36 and 13% too deep, and HISS's within 15%. HSE06's gap of amorphous InGaZnO₄ is 21% under measured ones, and DD-PBE0's and HISS's are 8 to 9% over.", "cell": {"atoms": "In50 La10 O90", "side_Å": 12.82, "film's_density_g/cm³": 6.82}, "site": "cell 4, site 104 (In4), an O that was chosen at random, apart from its cell's others, but its defect then led to a lower form of the cell, in which it needn't be a typical one", "that_O_in_the_perfect_film": {"its_metals_(and_how_many_O_each_has)": "In at 2.10 Å (6 O), In at 2.22 Å (6 O), In at 2.26 Å (5 O), In at 2.31 Å (6 O)", "Bader_charge_e": -1.31, "electron's_potential_energy_over_the_mean_at_O_eV": -0.24, "atoms_within_3.5_Å_xyz": "O 0.00 0.00 0.00; In -0.93 -1.80 -0.54; In 2.12 -0.18 0.64; In -0.77 0.96 1.90; In -0.97 1.53 -1.44; O 0.99 -0.27 2.53; O -1.08 2.47 0.56; O -1.17 -0.39 -2.59; O 2.58 -0.54 -1.49; O 2.09 2.11 0.94; In 1.02 -0.80 -2.85; O 0.63 -2.56 -1.72; O 0.87 1.98 -2.31; O -2.93 -1.36 -0.10; O -1.03 -2.97 1.18; O -1.92 -0.52 2.77"}, "cell's_gap_eV": {"r²SCAN": 1.68, "HSE06": 2.6, "DD-PBE0": 3.26, "HISS": 3.47, "HSE06, relaxed": 2.67}, "calculated_static_permittivity_in_the_correction": 17.0, "charges": [{"charge": "+2", "starting_structures": "29, of which 13 went to another place or bonding", "has_settled_at_another_O_site": {"its_metals_(and_how_many_O_each_has)": "In at 2.16 Å (5 O), In at 2.20 Å (6 O), In at 2.23 Å (5 O), In at 2.29 Å (5 O)", "Bader_charge_e": -1.29, "electron's_potential_energy_over_the_mean_at_O_eV": -0.41}, "from_the_chosen_site_Å": 2.73, "film's_change": {"furthest_move": "O by 1.71 Å", "move_over_0.5_Å": "4 O and 5 In", "bonds_broken": "5 In–O", "bonds_made": "7 In–O"}, "atoms_within_3.5_Å_xyz": "O 0.09 -0.45 1.47; O -0.79 -0.25 -1.46; In -1.25 -1.64 0.30; In 1.26 0.10 -1.89; In 0.44 1.58 1.68; In -2.25 1.30 -0.76; O -1.29 2.47 0.80; O 1.13 2.31 -1.59; O -3.08 -0.25 0.27; O 2.10 -1.85 -1.51; O 2.44 1.77 1.25; O 0.16 -3.29 0.21; La 1.76 -2.08 2.06", "formation_energy_eV": {"r²SCAN": 2.51, "HSE06": 2.63, "DD-PBE0": 3.23, "HISS": 3.62, "HSE06, relaxed": 2.68}, "of_which_the_images'_correction_in_r²SCAN_eV": 0.26, "formation_energy_at_the_chosen_site,_before_it_settles_eV": {"r²SCAN": 4.02, "HSE06": 4.02, "DD-PBE0": 4.63, "HISS": 5.03, "HSE06, relaxed": 4.05}}, {"charge": "+1", "starting_structures": "5, of which 2 gave electrons to the conduction band", "trapped_electrons": {"of_the_highest_filled_level": "In with 4 O has 27% (and gains 0.50 e), In with 5 O has 6% (and gains 0.12 e)", "closest_of_those_metals": "In–In at 3.43 Å, against 3.65 in the perfect film"}, "film's_change": {"furthest_move": "O by 0.64 Å", "move_over_0.5_Å": "2 O and 1 In", "bonds_broken": "2 In–O", "bonds_made": "2 In–O and 1 La–O"}, "trapped_electrons'_Kohn–Sham_level_eV": {"r²SCAN": -0.66, "HSE06": -1.11, "DD-PBE0": -1.74, "HISS": -1.61, "HSE06, relaxed": -1.14}, "formation_energy_eV": {"r²SCAN": 3.57, "HSE06": 3.54, "DD-PBE0": 3.85, "HISS": 4.32, "HSE06, relaxed": 3.55}, "of_which_the_images'_correction_in_r²SCAN_eV": 0.08}, {"charge": "0", "starting_structures": "40, of which 9 gave electrons to the conduction band", "trapped_electrons": {"of_the_highest_filled_level": "In with 4 O has 26% (and gains 0.87 e), In with 5 O has 7% (and gains 0.21 e)", "closest_of_those_metals": "In–In at 3.15 Å, against 3.65 in the perfect film"}, "film's_change": {"furthest_move": "O by 0.63 Å", "move_over_0.5_Å": "2 O and 2 In", "bonds_broken": "2 In–O", "bonds_made": "1 In–O and 1 La–O"}, "atoms_within_3.5_Å_xyz": "In -0.64 -1.32 -0.26; In 2.16 -0.20 0.65; In -0.87 1.03 1.83; O -0.98 2.25 0.22; O 0.91 -0.16 2.45; In -1.10 1.74 -1.97; O -1.19 -0.39 -2.66; O 2.55 -0.54 -1.51; O 0.49 -2.50 -1.70; O -2.77 -1.41 -0.26; O 2.10 2.12 0.91; In 0.98 -0.79 -2.91; O 0.94 1.92 -2.36; O -1.04 -2.89 1.19; O -1.95 -0.45 2.78; In -0.23 -1.94 2.90", "trapped_electrons'_Kohn–Sham_level_eV": {"r²SCAN": -0.7, "HSE06": -1.19, "DD-PBE0": -1.82, "HISS": -1.64, "HSE06, relaxed": -1.27}, "formation_energy_eV": {"r²SCAN": 3.24, "HSE06": 2.98, "DD-PBE0": 2.99, "HISS": 3.44, "HSE06, relaxed": 2.96}}], "level_(+2/0)_from_the_conduction_edge_eV": {"r²SCAN": 0.37, "HSE06": 0.17, "DD-PBE0": -0.12, "HISS": -0.09, "HSE06, relaxed": 0.14}, "stable_charge_at_the_conduction_edge,_before_any_hop": {"r²SCAN": "+2", "HSE06": "+2", "DD-PBE0": "0", "HISS": "0", "HSE06, relaxed": "+2"}, "those_methods_agree_on_it": false, "levels_with_every_charge_at_the_chosen_site_eV": {"(+2/0)": {"r²SCAN": -0.39, "HSE06": -0.52, "DD-PBE0": -0.82, "HISS": -0.8, "HSE06, relaxed": -0.55}, "(+2/+1)": {"r²SCAN": -0.45, "HSE06": -0.48, "DD-PBE0": -0.78, "HISS": -0.71, "HSE06, relaxed": -0.5}, "(+1/0)": {"r²SCAN": -0.33, "HSE06": -0.56, "DD-PBE0": -0.86, "HISS": -0.89, "HSE06, relaxed": -0.59}}, "correlation_energy_U_there,_the_second_electron's_level_less_the_first's_eV": {"r²SCAN": 0.12, "HSE06": -0.08, "DD-PBE0": -0.08, "HISS": -0.18, "HSE06, relaxed": -0.09}, "notes": ["Adding this defect and undoing it lowered the cell by 0.66 eV in r²SCAN, so the search began again from the lower cell, in which the chosen O may have moved, and all values are counted from that.", "At charge +2, a plain relaxation, as the O left it, took the vacancy to another site, and lower than its form at the chosen site settled, so it settled from there instead."], "note_on_the_runs": "A run of rough relaxations has up to four, with the time of all and the steps of the longest.", "run_times": ["rough r²SCAN relaxations of a search, in our DFT code, 112 runs (149 to 150 atoms): 57 to 2,188 s each on 4 vCPUs (AMD EPYC, AMD EPYC 9755, Intel Xeon).", "relaxations with a learned potential, and not DFT, 6 runs (149 atoms): 6 to 8 s each on one shared H100.", "r²SCAN relaxation and single point, in our DFT code, 7 runs (149 to 150 atoms): 129 to 300 s each on 8 vCPUs (AMD EPYC, AMD EPYC 9755, Intel Xeon).", "single points in HSE06, DD-PBE0, HISS, with the search for lower states, in our DFT code, 5 runs (149 to 150 atoms): 35 to 122 s each on one H100.", "HSE06 relaxation and single point, in our DFT code, 5 runs (149 to 150 atoms): 21 to 54 s each on one H100.", "the molecule O₂ in each method, in our DFT code (2 atoms): 634 s on 8 vCPUs (Intel Xeon).", "r²SCAN force constants by finite differences, in our DFT code (150 atoms): 161 s on 8 vCPUs (AMD EPYC).", "single points in r²SCAN, HSE06, DD-PBE0, HISS, with the search for lower states, in our DFT code (150 atoms): 112 s on one H100.", "single points in HSE06, with the search for lower states, in our DFT code (150 atoms): 32 s on one H100."]}